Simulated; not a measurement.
{"material": "amorphous SiO₂/largely crystalline HfO₂ with an oxide layer of 50% Ga and 50% Sn, at 3.6×10¹⁴ cations/cm²", "family": "thinner and thicker dipole layers between amorphous silica and largely crystalline hafnia", "design": {"dopant": "Sn", "codopant": "Ga", "share": 50, "cations": 4}, "added_cations_1e14_per_cm2": {"Ga": 1.81, "Sn": 1.81}, "method": "Learned potentials made this structure. NEP89 quenched the two films, and PET-MAD relaxed them, and then, with every mass set to 25 u, melted the middle of the stack at 5000 K, held it at 3200 K for 4.5 ps, cooled it to 1400 K in 9 ps and then to 100 K, and relaxed it. r²SCAN at 500 eV (PAW, Γ point, dipole correction) then relaxed it for up to 12 steps, towards 0.12 eV/Å. Atoms tagged 0 stayed where the potentials put them, and those tagged 2 moved as one body. The undoped stacks' and crystalline oxides' values were calculated beforehand in the DFT code, with the same PAW files. A threshold shift is the vacuum step of a blank, which is the same stack with a layer of HfO₂, less this stack's. The blank's layer has as many cations as this one. What HSE06 adds to the blank is taken from a blank with eight. No cell was tested for whether bonds still join the silica to the hafnia.", "check_against_measurements": "At this dose the method failed its check. With La, Al and Y, mean shifts from the blank were 0.165 V off, where predicting no shift gives 0.166, though the three came out in the measured order. From the stack with no layer, which wasn't the check's zero, they were 0.05 V off. The measured values were interpolated or scaled from other doses, and the other elements and quantities are unchecked at this one. No measured shift was compared for Ga. No measured shift was compared for Sn.", "limits": "There is no silicon channel, gate metal or fixed charge, and the layer was put at the interface by hand. The potentials have no explicit long-range electrostatics. PET-MAD's energies favour large dipoles more than r²SCAN's do, so it probably exaggerates differences between layers. The slab's free faces can set its gap. The melt's height is fixed by an assumed volume for each oxide, which the added thickness mostly repeats.", "note": "This is one small glass. Its step scatters from glass to glass by 0.6 to 1.2 V, depending on the layer, so only the mean of many is a prediction. A state's shares are as the DFT code divides it among the atoms, and another division would give other shares.", "zero_of_the_shifts": "The blank only adds HfO₂ to HfO₂, which should shift nothing, yet its vacuum step lies 0.21 ± 0.05 V from that of the stack with no layer, for an unknown cause. So the zero of these shifts is unsure by about that much, and those from the blank were mostly more negative than the measured ones.", "threshold_shift_of_all_cells_V": {"mean": 0.028, "standard_error": 0.079, "cells": 119, "mean_from_the_stack_with_no_layer": 0.277}, "r2SCAN": {"vacuum_step_hafnia_less_silica_eV": -2.565, "slab_gap_eV": 3.271, "highest_filled_state_shares": {"O": 0.95, "Si": 0.04, "Hf": 0.0, "Ga": 0.01, "Sn": 0.0}, "lowest_empty_state_shares": {"O": 0.54, "Si": 0.03, "Hf": 0.12, "Ga": 0.03, "Sn": 0.28}, "threshold_shift_V": 0.859, "largest_force_left_eV_per_angstrom": 0.108, "dopants": {"Ga": {"effective_coordination_number": 4.5, "oxygen_bond_angstrom": 1.905, "share_of_its_oxygens_on_Si": 0.7, "share_of_its_oxygens_on_Hf": 0.3}, "Sn": {"effective_coordination_number": 4.89, "oxygen_bond_angstrom": 2.045, "share_of_its_oxygens_on_Si": 0.5, "share_of_its_oxygens_on_Hf": 0.4}}, "Si_O_Si_bridges": 43, "oxygens_on_one_Si": 10, "O_O_bonds": 0}, "structure_from_the_learned_potentials": {"cell_angstrom": [10.5, 10.5, 28.0], "elements": "O O O O O Si Si O Si Si Si Si O O O O O O Si O O O Si O Si Si O Si Si O O O O O O Si O O O O Si O O O O Si Si Si O O O Si Si Si O O O O O O O Si O O O Si O O Si Si O O Hf Hf O Hf Hf O Hf O O O O O Hf O O O O Hf O O Hf Hf Hf Hf Hf O Hf O O Hf Hf O O O O O O O O Hf O O Hf O Hf O O O O O Hf O O Hf O O O O O Hf O O O O Hf O Hf O O O Hf O O O Ga O Ga O Sn O O O Sn", "tags": "11100010101011010011110001001100010111001110101101010011110111000111000021212112221112111112212111112221211122222222222121111112212221112112122211111111111", "positions_angstrom": [[7.603, 0.366, 10.316], [0.984, 7.913, 9.551], [6.94, 8.648, 13.052], [3.056, 2.138, 5.468], [9.836, 2.84, 7.76], [6.588, 8.017, 8.717], [8.361, 5.542, 11.465], [6.633, 6.939, 7.513], [2.563, 8.237, 9.435], [5.746, 5.693, 7.025], [6.424, 3.372, 11.242], [9.728, 3.36, 6.206], [9.737, 9.55, 10.62], [4.095, 1.738, 13.689], [7.892, 8.933, 8.562], [3.016, 8.449, 10.975], [4.562, 0.267, 6.635], [6.863, 2.815, 7.7], [6.39, 7.573, 11.949], [2.887, 2.268, 11.425], [7.548, 2.44, 11.923], [6.53, 7.678, 10.32], [1.737, 2.535, 6.301], [1.404, 1.349, 7.377], [3.181, 6.99, 6.88], [0.422, 6.461, 10.065], [0.522, 5.616, 8.709], [4.098, 9.515, 7.501], [10.168, 10.022, 12.146], [4.004, 9.575, 13.178], [2.936, 9.624, 8.653], [5.341, 8.984, 8.39], [10.031, 4.957, 6.331], [0.903, 0.573, 12.075], [1.696, 6.51, 6.479], [1.256, 1.988, 11.325], [1.379, 5.959, 11.241], [0.162, 9.357, 16.976], [3.284, 7.019, 8.515], [5.412, 4.876, 8.386], [4.943, 0.376, 13.593], [0.677, 1.759, 9.815], [7.382, 4.554, 10.645], [1.871, 3.975, 7.07], [5.186, 3.654, 12.244], [6.883, 3.196, 6.106], [9.497, 5.618, 14.153], [3.742, 2.977, 12.654], [3.531, 8.483, 6.379], [2.88, 4.131, 13.352], [0.426, 2.668, 5.345], [3.567, 8.151, 12.438], [5.512, 3.273, 8.5], [0.095, 1.511, 8.333], [9.334, 6.409, 10.508], [4.85, 7.22, 12.236], [0.625, 5.867, 14.048], [9.238, 4.967, 12.695], [6.562, 4.777, 5.976], [6.084, 0.501, 12.49], [8.815, 0.273, 12.709], [8.702, 10.032, 9.435], [9.449, 0.382, 8.235], [4.343, 6.039, 6.3], [8.344, 2.953, 5.498], [7.545, 0.832, 11.877], [5.641, 2.721, 9.983], [7.286, 6.32, 12.384], [0.892, 5.282, 7.171], [4.426, 1.811, 6.258], [4.299, 2.592, 7.682], [5.72, 2.302, 5.41], [7.346, 1.727, 22.225], [0.346, 2.763, 18.517], [2.093, 0.584, 22.644], [0.387, 7.977, 18.418], [3.845, 1.734, 22.224], [5.782, 9.398, 18.855], [9.118, 0.18, 17.385], [2.09, 5.837, 22.652], [0.342, 2.987, 20.646], [9.093, 8.277, 22.593], [5.646, 6.841, 18.797], [2.191, 9.418, 15.382], [3.767, 2.686, 18.51], [5.598, 0.583, 22.647], [2.026, 1.597, 18.73], [4.019, 9.21, 17.046], [0.298, 1.337, 16.916], [7.301, 2.653, 18.568], [9.003, 9.358, 18.953], [0.34, 5.512, 20.837], [3.84, 6.987, 22.222], [2.004, 0.1, 17.176], [9.093, 9.645, 21.115], [5.51, 5.359, 17.394], [7.379, 7.963, 18.442], [5.526, 4.146, 19.021], [8.876, 5.154, 17.178], [9.201, 6.834, 18.395], [9.09, 5.835, 22.655], [0.342, 1.73, 22.225], [5.594, 9.648, 21.119], [5.532, 1.612, 18.723], [5.592, 5.839, 22.651], [2.041, 6.798, 18.831], [7.364, 1.192, 17.014], [3.818, 6.538, 17.06], [7.345, 0.262, 20.827], [5.592, 3.026, 22.599], [9.094, 3.022, 22.607], [2.092, 9.651, 21.116], [2.09, 8.278, 22.588], [0.342, 8.238, 20.635], [7.343, 6.984, 22.224], [0.342, 0.265, 20.829], [9.092, 4.394, 21.132], [7.352, 2.985, 20.646], [5.589, 8.28, 22.594], [3.81, 4.086, 17.029], [3.844, 8.239, 20.636], [3.757, 1.226, 16.967], [2.138, 5.374, 17.363], [8.995, 4.628, 15.273], [9.115, 1.588, 18.824], [5.532, 0.204, 17.201], [2.12, 4.111, 19.007], [7.348, 8.234, 20.637], [3.842, 5.512, 20.839], [5.318, 7.496, 15.172], [3.846, 0.265, 20.831], [5.593, 4.4, 21.129], [2.095, 3.025, 22.599], [7.148, 4.022, 17.101], [9.003, 4.08, 18.948], [7.231, 6.534, 16.815], [0.341, 6.986, 22.221], [7.584, 9.132, 16.644], [3.856, 7.918, 18.557], [9.092, 0.579, 22.645], [9.02, 7.144, 14.638], [7.345, 5.511, 20.838], [2.09, 4.398, 21.128], [3.845, 2.987, 20.642], [5.374, 10.367, 15.09], [2.087, 9.369, 18.848], [3.966, 8.739, 15.152], [0.532, 3.234, 12.006], [1.353, 4.756, 12.592], [0.093, 8.814, 13.131], [0.975, 7.9, 14.655], [2.737, 7.516, 13.682], [0.355, 4.313, 17.173], [0.953, 6.954, 16.512], [7.198, 7.958, 14.962]]}, "structure_after_r2SCAN": {"cell_angstrom": [10.5, 10.5, 28.0], "elements": "O O O O O Si Si O Si Si Si Si O O O O O O Si O O O Si O Si Si O Si Si O O O O O O Si O O O O Si O O O O Si Si Si O O O Si Si Si O O O O O O O Si O O O Si O O Si Si O O Hf Hf O Hf Hf O Hf O O O O O Hf O O O O Hf O O Hf Hf Hf Hf Hf O Hf O O Hf Hf O O O O O O O O Hf O O Hf O Hf O O O O O Hf O O Hf O O O O O Hf O O O O Hf O Hf O O O Hf O O O Ga O Ga O Sn O O O Sn", "tags": "11100010101011010011110001001100010111001110101101010011110111000111000021212112221112111112212111112221211122222222222121111112212221112112122211111111111", "positions_angstrom": [[7.596, 0.411, 10.276], [0.902, 7.946, 9.43], [6.85, 8.587, 12.989], [3.056, 2.138, 5.468], [9.836, 2.84, 7.76], [6.588, 8.017, 8.717], [8.286, 5.556, 11.33], [6.633, 6.939, 7.513], [2.492, 8.232, 9.364], [5.746, 5.693, 7.025], [6.386, 3.37, 11.206], [9.728, 3.36, 6.206], [9.705, 9.554, 10.588], [4.076, 1.732, 13.591], [7.892, 8.933, 8.562], [2.871, 8.411, 10.915], [4.562, 0.267, 6.635], [6.863, 2.815, 7.7], [6.303, 7.515, 11.89], [2.856, 2.262, 11.373], [7.487, 2.45, 11.94], [6.514, 7.644, 10.293], [1.737, 2.535, 6.301], [1.404, 1.349, 7.377], [3.181, 6.99, 6.88], [0.334, 6.519, 10.006], [0.522, 5.616, 8.709], [4.098, 9.515, 7.501], [10.113, 10.024, 12.102], [3.895, 9.557, 13.017], [2.936, 9.624, 8.653], [5.341, 8.984, 8.39], [10.031, 4.957, 6.331], [0.874, 0.545, 12.085], [1.696, 6.51, 6.479], [1.233, 1.954, 11.32], [1.248, 6.038, 11.228], [-0.072, 9.224, 16.727], [3.284, 7.019, 8.515], [5.412, 4.876, 8.386], [4.853, 0.331, 13.462], [0.649, 1.737, 9.822], [7.335, 4.524, 10.542], [1.871, 3.975, 7.07], [5.149, 3.692, 12.197], [6.883, 3.196, 6.106], [9.411, 5.531, 13.996], [3.713, 2.989, 12.585], [3.531, 8.483, 6.379], [2.847, 4.152, 13.27], [0.426, 2.668, 5.345], [3.47, 8.106, 12.335], [5.512, 3.273, 8.5], [0.095, 1.511, 8.333], [9.225, 6.472, 10.384], [4.754, 7.179, 12.121], [0.544, 5.784, 13.97], [9.218, 4.968, 12.502], [6.562, 4.777, 5.976], [6.04, 0.446, 12.408], [8.766, 0.277, 12.679], [8.684, 10.049, 9.409], [9.449, 0.382, 8.235], [4.343, 6.039, 6.3], [8.344, 2.953, 5.498], [7.502, 0.843, 11.838], [5.609, 2.68, 9.972], [7.191, 6.246, 12.317], [0.892, 5.282, 7.171], [4.426, 1.811, 6.258], [4.299, 2.592, 7.682], [5.72, 2.302, 5.41], [7.11, 1.564, 21.98], [0.11, 2.622, 18.278], [1.858, 0.421, 22.4], [0.165, 7.84, 18.187], [3.61, 1.571, 21.98], [5.567, 9.249, 18.663], [8.886, 0.052, 17.146], [1.855, 5.674, 22.408], [0.107, 2.824, 20.401], [8.858, 8.114, 22.349], [5.424, 6.686, 18.525], [2.025, 9.364, 15.197], [3.54, 2.546, 18.27], [5.362, 0.42, 22.403], [1.79, 1.459, 18.518], [3.833, 9.052, 16.855], [0.068, 1.218, 16.697], [7.069, 2.52, 18.32], [8.785, 9.221, 18.723], [0.105, 5.35, 20.593], [3.605, 6.824, 21.977], [1.757, -0.008, 16.965], [8.858, 9.482, 20.871], [5.275, 5.216, 17.113], [7.16, 7.815, 18.231], [5.289, 4.008, 18.76], [8.655, 5.016, 16.938], [8.976, 6.694, 18.158], [8.855, 5.672, 22.41], [0.107, 1.567, 21.98], [5.359, 9.485, 20.875], [5.303, 1.479, 18.522], [5.357, 5.676, 22.407], [1.812, 6.63, 18.629], [7.126, 1.062, 16.806], [3.576, 6.394, 16.818], [7.11, 0.099, 20.582], [5.357, 2.863, 22.355], [8.858, 2.859, 22.363], [1.857, 9.488, 20.871], [1.854, 8.115, 22.343], [0.107, 8.076, 20.39], [7.108, 6.821, 21.98], [0.107, 0.102, 20.585], [8.857, 4.231, 20.888], [7.117, 2.822, 20.401], [5.354, 8.117, 22.349], [3.576, 3.935, 16.782], [3.608, 8.076, 20.391], [3.529, 1.077, 16.771], [1.913, 5.228, 17.135], [8.835, 4.497, 15.039], [8.884, 1.449, 18.595], [5.311, 0.064, 17.032], [1.895, 3.959, 18.766], [7.112, 8.071, 20.393], [3.606, 5.349, 20.594], [5.156, 7.386, 14.998], [3.611, 0.102, 20.587], [5.358, 4.237, 20.885], [1.859, 2.862, 22.355], [6.929, 3.889, 16.849], [8.768, 3.936, 18.707], [7.027, 6.396, 16.563], [0.106, 6.823, 21.977], [7.367, 9.0, 16.472], [3.617, 7.742, 18.327], [8.856, 0.416, 22.401], [8.916, 7.035, 14.528], [7.109, 5.348, 20.594], [1.855, 4.235, 20.884], [3.609, 2.824, 20.398], [5.214, 10.267, 14.951], [1.85, 9.215, 18.606], [3.81, 8.643, 14.977], [0.507, 3.191, 12.014], [1.307, 4.746, 12.494], [-0.044, 8.754, 13.034], [0.825, 7.83, 14.523], [2.645, 7.478, 13.593], [0.129, 4.187, 16.953], [0.777, 6.865, 16.345], [7.051, 7.789, 14.831]]}, "run_times": ["melt and quench of 2 cells with the learned potential PET-MAD, 64 runs (155 atoms): 1,915 to 4,981 s each on 4 vCPUs (AMD EPYC, Intel Xeon).", "r²SCAN relaxation, 128 runs (155 atoms): 108 to 999 s each on 16 vCPUs (AMD EPYC, Intel Xeon).", "HSE06 single point, 4 runs (155 atoms): 549 to 798 s each on 16 vCPUs (AMD EPYC, Intel Xeon)."]}